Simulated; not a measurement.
{"formula": "OsClF3", "space_group": "P-1", "property": "magnetic ground state among collinear orders", "method": {"name": "r²SCAN+rVV10", "program": "dft", "known_error": "On insulators without a U in our tests, it told rightly whether a magnet has a net moment or is an antiferromagnet in 124 of 135, missed measured ordered moments by 0.4 μB on average, and gave an order to 9 of 22 that really have none. Its competing phases and elements may have used any of our builds. Put on one zero, their energies agreed within 0.13 meV per atom in nine of ten, but about one magnetic run in fifty ended in another state."}, "notes": ["The moments are spins alone, and a site's is that within a sphere whose radius is about 0.4 of its atom's shortest bond. That holds only a third to three quarters of a 4d or 5d ion's spin.", "A label such as F1 counts that element's sites, in the structure's order.", "The values with spin–orbit coupling rest on a further run, with no atom moved and the spins started along c. All the others leave it out.", "Without a U, the gap in r²SCAN+rVV10 of a compound with moments on an open d shell can be several times too narrow.", "The magnetic orders were compared without spin–orbit coupling, which is strong on Os, and can change which is lowest."], "caution": "Some of these results are doubtful; see the notes after them.", "structure": {"cell": {"a": 5.347, "b": 5.421, "c": 5.849, "alpha": 95.35, "beta": 102.18, "gamma": 92.27}, "sites": [["Os", "2i", 0.2071, 0.0524, 0.0747], ["Cl", "2i", 0.1785, 0.2716, 0.4017], ["F", "2i", 0.2311, 0.3371, 0.9224], ["F", "2i", 0.2845, 0.7753, 0.2366], ["F", "2i", 0.352, 0.8815, 0.8262]], "relaxed_in": "r²SCAN+rVV10", "starting_structure": "a calculated one from the Alexandria database"}, "values": {"magnetic_order": "antiferromagnetic", "kind_of_order_is_decided_in_this_method": true, "net_moment_μB_per_formula_unit": 0.0, "site_moments_μB": {"Os": [0.61, -0.61], "Cl": [0.11, -0.11], "F1": [0.11, -0.11], "F2": [0.1, -0.1], "F3": [0.04, -0.04]}, "with_spin_orbit": {"sizes_of_spin_moments_μB": {"Os": 0.57}}, "without_it_on_the_same_k_points": {"sizes_of_spin_moments_μB": {"Os": 0.61}}, "list_of_orders": [{"order": "the ground state's order (spins opposed in all of the Os–Os pairs at 2.23 Å, none at 3.48 Å, all at 5.39 Å and all at 5.42 Å)", "energy_meV_per_magnetic_atom": -70}, {"order": "spins opposed in all of the Os–Os pairs at 2.23 Å, all at 3.48 Å, none at 5.39 Å and all at 5.42 Å", "energy_meV_per_magnetic_atom": -69}, {"order": "spins opposed in all of the Os–Os pairs at 2.23 Å, none at 3.48 Å, all at 5.39 Å and none at 5.42 Å", "energy_meV_per_magnetic_atom": -69}, {"order": "spins opposed in all of the Os–Os pairs at 2.23 Å, all at 3.48 Å, none at 5.39 Å and none at 5.42 Å", "energy_meV_per_magnetic_atom": -69}, {"order": "parallel spins (0.4 μB on Os)", "energy_meV_per_magnetic_atom": 0}]}, "ground_state": {"method": "r²SCAN+rVV10", "program": "dft", "energy_above_hull_meV_per_atom": 29}, "notes_on_the_results": {"notes": ["By their coarse meshes of k-points, the list's energies can be several meV off.", "The crystal's relaxation moved far from the starting structure.", "Spins are opposed in all of the Os–Os pairs at 2.23 Å. The spins form (1 −1 1) layers 1.4 to 1.7 Å apart, two up and two down.", "This is the lowest state found from 22 collinear starts. The list's distances and energies, per Os, are from rougher runs with fewer k-points, on the structure relaxed from parallel spins. With the two compared states relaxed and with the full k-points, this state lies 70 meV per Os below parallel spins. The list leaves out further states, from −69 up."]}}